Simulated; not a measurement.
{"formula": "CaGa6", "space_group": "P4/mmm", "property": "relaxed structure and formation energy", "method": {"name": "r²SCAN", "program": "dft", "known_error": "On alloys and other crystals with few anions or none in our tests, it missed measured formation enthalpies by 0.05 eV per atom and volumes by 1.5% on average. Its competing phases and elements may have used any of our builds. Put on one zero, their energies agreed within 0.13 meV per atom in nine of ten, but about one magnetic run in fifty ended in another state."}, "notes": ["The hull is built from a list of measured and predicted phases of these elements, in the same method. Most of those were relaxed by a learned potential and then loosely by DFT, which in a few left the potential's cell as it was.", "The states at the Fermi level are averaged over about 0.1 eV.", "A label such as Ga1 counts that element's sites, in the structure's order.", "The formation energy is relative to fcc Ca and α-Ga.", "Our list of phases has no other structure of this formula, so none was compared."], "structure": {"cell": {"a": 4.263, "c": 7.666}, "sites": [["Ca", "1a", 0, 0, 0], ["Ga", "2h", 0.5, 0.5, 0.1598], ["Ga", "4i", 0, 0.5, 0.3402]], "relaxed_in": "r²SCAN", "before_relaxation": {"source": "a calculated one, made by putting other elements into a structure from the Materials Project or the Crystallography Open Database and relaxing it with the learned potential PET-OMat", "space_group": "P4/nbm", "origin_choice": 2, "cell": {"a": 6.067, "c": 7.767}, "sites": [["Ca", "2c", 0.75, 0.25, 0], ["Ga", "4g", 0.25, 0.25, 0.1613], ["Ga", "8m", 0.06, 0.94, 0.3512]]}}, "values": {"formation_energy_eV_per_atom": -0.287, "energy_above_hull_meV_per_atom": 14, "cohesive_energy_eV_per_atom": 3.02, "band_gap_eV": 0.0, "states_at_fermi_level_per_eV_per_atom": 0.27, "unenhanced_sommerfeld_coefficient_mJ_per_K2_per_mol_of_atoms": 0.64, "density_g_per_cm3": 5.46, "volume_Å3_per_atom": 19.9, "magnetic_order": "none", "dimensions_of_bonding": 3, "is_polar": false, "nearest_neighbours_Å": {"Ga–Ga": 2.45, "Ca–Ga": 3.25}, "neighbours": {"Ca": "16 Ga (8 at 3.25 and 8 at 3.37 Å)", "Ga1": "5 Ga (1 at 2.45 and 4 at 2.54 Å) and 4 Ca at 3.25 Å", "Ga2": "7 Ga (1 at 2.45, 2 at 2.54 and 4 at 3.01 Å) and 2 Ca at 3.37 Å"}, "lowest_mixture_of_other_formulas": [{"formula": "CaGa4", "space_group": "I4/mmm", "share_of_atoms": 0.714, "formation_energy_eV_per_atom": -0.422, "structure_is_from": "the Materials Project"}, {"formula": "Ga", "share_of_atoms": 0.286}], "energy_above_that_mixture_meV_per_atom": 14}, "notes_on_the_results": {"notes": ["DFT reaches this structure both by itself and after a learned potential has taken the relaxation's first steps. No distortion of lower symmetry was looked for, except any that an order of spins or orbitals brings, so the crystal may be unstable against one.", "The crystal's relaxation began in space group P4/nbm with 14 atoms in the primitive cell, and ended within 0.03 Å of the higher symmetry of space group P4/mmm.", "No moments survive from a start with parallel spins."]}, "run_times": {"relaxation_and_ground_state": ["The learned potential PET-MAD, first guess at the structure, which DFT may not use (14 atoms): 12 s on 4 vCPUs (AMD EPYC).", "r²SCAN single point, 10 runs: from 3 s (7 atoms, 216 k-points, light settings) to 18 s (14 atoms, 108 k-points, spin-polarised, light settings) on 4 vCPUs, summing to 2.0 min.", "r²SCAN relaxation, 6 runs: from 16 s (14 atoms, 64 k-points, 8 steps) to 72 s (14 atoms, 150 k-points, 10 steps) on 4 vCPUs, summing to 3.4 min.", "r²SCAN single point with band energies (7 atoms, 405 k-points, bands at 165 k-points): 8 s on 4 vCPUs (AMD EPYC 9R45).", "Together these used 23 vCPU-minutes."]}}